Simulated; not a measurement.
{"formula": "Ba2ZrS4", "space_group": "I4/mmm", "property": "barrier to an ion's migration", "of": {"ion": "S", "charge": -2, "mechanism": "vacancy", "path": "the easiest"}, "method": {"name": "HSE06 in a supercell, on paths from nudged elastic bands in the learned potential PET-MAD", "program": "The DFT code, with UPET 0.3.1 and ASE 3.30 for the paths", "known_error": "In our tests on 21 barriers of charged defects in insulators, nearly all of them vacancies, HSE06 missed the measured one by 0.16 eV on average and was too low in 17, where r²SCAN missed by 0.13 eV."}, "notes": ["The barrier is the least energy, above the lowest form of one isolated vacancy, at which the hops that were found join into an endless path. The energy to make the vacancy, its binding to other defects, and zero-point motion are left out.", "The potential's own figures come from structures that the learned potential PET-MAD relaxed and DFT didn't. The potential was trained on r²SCAN, and has no notion of charge.", "HSE06 samples the supercell's whole zone with a mesh of 4 k-points.", "An element's sites are numbered in the order in which the structure lists them.", "The search follows a limited number of forms and hops, and can miss a lower path.", "Fixed settings of the search for hops, unless a run says otherwise: BFGS relaxes the defect's forms to 0.015 eV/Å or for 150 steps, whichever comes first. Each hop is first relaxed halfway along, in up to 5 of the roomiest ways past the atoms in between. Only hops that may bear on a barrier, and a few more, get a band, by one of those ways. Another way gets one only if its middle lies below that band's top, so a lower way can be missed. A band starts with 5 to 9 images between its ends, and has springs of 1 eV/Å² and the improved tangent. FIRE moves it to 0.3 eV/Å or for 25 steps, and then, with its top image climbing and looser limits for the others, to 0.04 eV/Å or for 80 steps. A band that passes a resting place is split there. A top image that hasn't settled is then moved on its own, by BFGS. A hop is given up if its ends relax to other places, if over 0.12 eV/Å is left on its top image, or if an atom jumps over 2.2 Å between images. In a larger cell BFGS relaxes each form and saddle to 0.01 eV/Å or for 110 steps, with a saddle kept from moving along its unstable mode, or along its band if none is found. It counts as lost there if its fastest atom's distance to one of its 4 nearest neighbours changes by over 0.3 Å. Any band still running 120 minutes into the search is stopped, and so is any relaxation at 180 minutes.", "Fixed settings of the denser bands in PET-MAD: up to 12 hops that still have no saddle, and may decide the easiest path or the barrier that was asked for, get such bands from two starts, and keep the lower. Those have 7 to 35 images between their ends, whatever number the run has set, and springs of 5 eV/Å². FIRE moves them whole for up to 250 steps, and only then do their top images climb, by BFGS. They are given up 220 minutes into the search, and in this potential the search's other two limits on time are 180 minutes longer than usual.", "Fixed settings of DFT's correction of a hop: it takes up to 10 quasi-Newton steps, which start from the potential's force constants and move no atom over 0.2 Å. They end once the next is predicted to change the energy by under 0.02 eV, or 0.06 after the last that is allowed, and that change is added. A saddle whose first forces reach 0.15 eV/Å (rms) is also tested by a step off it, if any step is left. HSE06 takes its own such steps after the semilocal functional's, from that one's geometry and force constants wherever it has settled the cell."], "caution": "The crystal's structure or ground state is in some doubt; see the notes after the results.", "structure": {"cell": {"a": 4.959, "c": 15.761}, "sites": [["Ba", "4e", 0, 0, 0.3582], ["Zr", "2a", 0, 0, 0], ["S", "4c", 0, 0.5, 0], ["S", "4e", 0, 0, 0.1636]], "relaxed_in": "r²SCAN+rVV10", "starting_structure": "a calculated one from the Materials Project"}, "values": {"barrier_eV": 0.65, "path_crosses_the_crystal": "in the ab plane", "hops_calculated_in_DFT": [{"between": "S2 and S1", "length_Å": 3.58, "direction": "in the ac plane", "saddle_above_the_lowest_form_eV": 0.65}], "energy_above_the_lowest_form_eV": {"S2": 0.0, "S1": 0.61}, "neighbours_of_the_moving_ion": {"at_the_limiting_saddle": "1 Zr at 2.42 Å and 2 Ba at 3.04 Å", "nearest_other_atom_there": "S at 3.44 Å", "nearest_Zr_there_had_they_not_moved": "2.44 Å", "nearest_Zr_when_it_is_on_its_lattice_site": "2 at 2.48 Å"}, "by_the_learned_potential_alone": {"barrier_without_size_correction_eV": 0.82, "energies_along_the_limiting_hop_without_size_correction_eV": [0.02, 0.12, 0.49, 0.82, 0.72, 0.59, 0.56], "limiting_hop_bows_by_Å": 0.5}}, "ground_state": {"method": "r²SCAN+rVV10", "program": "dft", "energy_above_hull_meV_per_atom": 0, "magnetic_order": "none"}, "notes_on_the_results": {"notes": ["The supercell has 63 atoms and repeats every 13.1 Å, with the crystal's lattice held. The vacancy is made by removing S²⁻, against a uniform background charge, so no polaron goes with it. The lattice is r²SCAN+rVV10's, and HSE06's own could give another barrier. Nothing is added to HSE06 for the dispersion forces that the ground state's method has. The potential has no notion of charge, so its own energies may be those of another charge.", "As the potential relaxes it in this supercell, without DFT, the vacancy is lowest at S2. It is 0.54 eV higher at S1.", "The barrier isn't corrected for the strain between the defect and its periodic copies, which is often worth 0.1 eV. The potential's correction, from a cell of 252 atoms (21.0 Å), wasn't applied, since its energies shift there against each other by up to 0.10 eV, which for an anion's vacancy may come from a change of its charge in the potential, and not from strain. With the larger cell's energies, the potential's own barrier would go from 0.82 to 0.72 eV. No elastic band was run there, and its forms and saddles were only relaxed again, so one of them may have turned into another.", "For comparison, r²SCAN+rVV10 by the DFT code puts the limiting saddle 0.68 eV above the same form of the vacancy, in the same supercell, where HSE06 has 0.65.", "On the vacancy as r²SCAN+rVV10 had relaxed it, HSE06 found forces of 0.08 eV/Å (rms), and took 1 step, which moved atoms by up to 0.04 Å. On the saddle as r²SCAN+rVV10 had relaxed it, HSE06 found forces of 0.08 eV/Å (rms), and took 1 step, which moved atoms by up to 0.11 Å.", "Of 8 candidate hops, the potential has a finished band for 5. With no correction for the cell's size, it has the limiting hop's top at 0.82 eV. The lowest hops that this calculation left to the potential are one from S2 to S2, of 4.44 Å, with its top at 1.27 eV; one from S2 to S2, of 4.96 Å along a, at 1.54 eV; one from S1 to S1, of 3.51 Å along ⟨110⟩, at 1.59 eV. Those with no finished band include one from S1 to S1, of 4.96 Å along a, whose roughly relaxed middle lies at 3.61 eV.", "HSE06's barrier was sought only for the easiest path. In the semilocal functional, the easiest path takes 0.68 eV, and joining hops into one network in all three directions takes 1.21 eV, by a calculation that rests partly on structures which only the potential relaxed.", "In the supercell the potential has 0.82 eV for the saddle that limits its own easiest path, and on the same structures, with no atom moved, a second potential, PET-OMat, has 0.63 eV.", "The remaining notes are on the crystal's structure and ground state.", "At its size, the gap in r²SCAN+rVV10 is typically 20 to 40% too narrow, by our tests, and can be under half the real one."]}, "run_times": {"this_property": ["HSE06 single point, 7 runs: from 10 s (7 atoms, 75 k-points) to 2.2 min (62 atoms, 4 k-points, charged cell) on 16 vCPUs (AMD EPYC), summing to 11 min.", "r²SCAN+rVV10 single point (7 atoms, 75 k-points): 6 s on 4 vCPUs (Intel Xeon 6975P-C).", "The learned potential PET-MAD, relaxations and nudged elastic bands for a vacancy's hops, then single points of the smaller cell in PET-OMat (62 atoms, at least 5 paths, minima and saddles relaxed again with 251 atoms): 3.5 min on 16 vCPUs (Intel Xeon).", "The learned potential PET-MAD, finite-difference Hessian to precondition DFT's steps, 3 runs (62 atoms): 53 to 54 s each on 4 vCPUs (AMD EPYC), summing to 2.7 min.", "r²SCAN+rVV10 single point, 2 runs (62 atoms, 4 k-points, charged cell): 48 to 50 s each on 4 vCPUs (AMD EPYC).", "r²SCAN+rVV10 single point, 3 runs (62 atoms, 4 k-points, charged cell): 14 to 15 s each on 16 vCPUs (AMD EPYC), summing to 43 s.", "Together these used 4.4 vCPU-hours."]}}